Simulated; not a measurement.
{"material": "amorphous SiO₂/largely crystalline HfO₂ with an oxide layer of 75% Y and 25% Ga", "family": "dipole layers between amorphous silica and largely crystalline hafnia", "design": {"dopant": "Ga", "codopant": "Y", "share": 75}, "added_cations_1e14_per_cm2": {"Ga": 1.81, "Y": 5.44}, "method": "Learned potentials made this structure. NEP89 quenched the two films, and PET-MAD relaxed them, and then, with every mass set to 25 u, melted the middle of the stack at 5000 K, held it at 3200 K for 4.5 ps, cooled it to 1400 K in 9 ps and then to 100 K, and relaxed it. r²SCAN at 500 eV (PAW, Γ point, dipole correction) then relaxed it for up to 12 steps, towards 0.12 eV/Å. Atoms tagged 0 stayed where the potentials put them, and those tagged 2 moved as one body. The undoped stacks' and crystalline oxides' values were calculated beforehand in the DFT code, with the same PAW files. A threshold shift is the vacuum step of a blank, which is the same stack with a layer of HfO₂, less this stack's.", "check_against_measurements": "This method missed its check: for six elements, differences between mean shifts were 0.32 V off, where 0.25 was allowed and predicting no change gives 0.44. That supports a large change's direction, and not its size. The other quantities are unchecked. No measured shift was compared for Ga. Measured with Y alone, in other stacks: −0.14 V for 0.1 nm of its oxide, and −0.22 V for 0.7 nm (Zheng et al., IEEE Transactions on Electron Devices, 2022).", "limits": "There is no silicon channel, gate metal or fixed charge, and the layer was put at the interface by hand. The potentials have no explicit long-range electrostatics. PET-MAD's energies favour large dipoles more than r²SCAN's do, so it probably exaggerates differences between layers. The slab's free faces can set its gap. The melt's height is fixed by an assumed volume for each oxide, which the added thickness mostly repeats.", "note": "This is one small glass. Its step scatters from glass to glass by 0.6 to 1.2 V, depending on the layer, so only the mean of many is a prediction. A state's shares are as the DFT code divides it among the atoms, and another division would give other shares.", "zero_of_the_shifts": "The blank only adds HfO₂ to HfO₂, which should shift nothing, yet its vacuum step lies 0.26 ± 0.05 V from that of the stack with no layer, for an unknown cause. So the zero of these shifts is unsure by about that much, and those from the blank were mostly more negative than the measured ones. This layer's mean shift is negative from the blank and positive from the stack with no layer, so the calculation doesn't show which way it moves a threshold.", "threshold_shift_of_all_cells_V": {"mean": -0.229, "standard_error": 0.067, "cells": 128, "mean_from_the_stack_with_no_layer": 0.036}, "r2SCAN": {"vacuum_step_hafnia_less_silica_eV": -1.433, "slab_gap_eV": 4.237, "highest_filled_state_shares": {"O": 0.95, "Si": 0.0, "Hf": 0.01, "Y": 0.03, "Ga": 0.02}, "lowest_empty_state_shares": {"O": 0.39, "Si": 0.0, "Hf": 0.61, "Y": 0.0, "Ga": 0.0}, "threshold_shift_V": -0.117, "largest_force_left_eV_per_angstrom": 0.109, "dopants": {"Ga": {"effective_coordination_number": 3.79, "oxygen_bond_angstrom": 1.847, "share_of_its_oxygens_on_Si": 0.38, "share_of_its_oxygens_on_Hf": 0.5}, "Y": {"effective_coordination_number": 5.04, "oxygen_bond_angstrom": 2.266, "share_of_its_oxygens_on_Si": 0.39, "share_of_its_oxygens_on_Hf": 0.52}}, "Si_O_Si_bridges": 42, "oxygens_on_one_Si": 12, "O_O_bonds": 0}, "structure_from_the_learned_potentials": {"cell_angstrom": [10.5, 10.5, 29.0], "elements": "O O Si O O O O O O O Si O O O Si Si O O Si Si O O Si Si O O Si O Si Si O Si Si Si Si Si O Si Si O Si O Si O O O O O Si O O O O O O Si O O O O O O O Si O O Si O O O O O Hf O O Hf O O O O O Hf Hf Hf O Hf O O O O Hf O O O Hf O O Hf Hf O O O O O O O Hf O O O Hf Hf Hf O O O O O O O O Hf O O O Hf Hf Hf O Hf O Hf O O Hf O O O O Hf Hf Hf O O O O O O O Y O Ga Y O O Y O O Y Y Y Ga O O", "tags": "01011101001011010000100101111100011100000000010100001111011111011111100021121221221111222221221111221121121221112112212122112112122221121122122111111111111111111111", "positions_angstrom": [[8.918, 8.432, 8.339], [3.5, 10.28, 12.32], [9.775, 1.052, 7.105], [7.949, 10.292, 10.05], [10.09, 8.869, 10.559], [5.661, 0.601, 11.085], [4.837, 8.443, 7.937], [10.418, 6.568, 11.655], [6.283, 1.078, 8.553], [0.777, 1.049, 6.518], [2.461, 8.511, 16.124], [5.702, 6.305, 5.508], [1.228, 0.246, 10.883], [4.791, 6.635, 9.949], [7.134, 6.383, 6.381], [2.465, 9.768, 11.209], [3.78, 4.45, 5.254], [2.109, 9.531, 5.393], [1.842, 8.138, 6.234], [5.511, 2.351, 7.907], [2.502, 8.04, 17.722], [2.535, 3.349, 7.207], [4.111, 5.93, 5.904], [7.841, 3.953, 10.306], [6.579, 3.515, 7.684], [1.756, 8.478, 11.954], [0.52, 1.323, 9.903], [4.494, 4.381, 11.707], [0.127, 8.161, 11.902], [8.603, 8.798, 9.906], [4.159, 5.885, 7.528], [8.142, 3.76, 7.406], [2.794, 3.078, 8.776], [0.67, 2.789, 12.387], [2.827, 4.436, 11.394], [9.674, 5.378, 12.421], [8.94, 2.442, 6.806], [2.239, 0.499, 6.091], [9.228, 8.556, 6.748], [8.087, 7.658, 5.979], [5.133, 6.892, 8.371], [8.111, 5.044, 6.381], [3.501, 2.99, 5.943], [4.367, 2.756, 8.976], [4.866, 2.257, 6.433], [10.427, 2.379, 10.991], [2.849, 6.98, 5.585], [6.557, 4.917, 10.39], [3.508, 9.333, 8.266], [3.264, 0.193, 7.372], [6.653, 6.576, 7.923], [2.259, 8.384, 7.803], [7.723, 7.868, 10.883], [2.463, 5.796, 12.11], [2.259, 3.058, 12.078], [4.992, 0.409, 12.548], [0.204, 7.961, 6.291], [2.534, 4.33, 9.801], [7.446, 2.4, 10.522], [5.543, 6.633, 12.524], [5.88, 9.813, 13.382], [0.333, 1.793, 13.602], [8.663, 4.085, 8.917], [6.858, 0.953, 10.075], [3.331, 9.539, 9.853], [8.694, 4.537, 11.507], [5.431, 5.75, 11.168], [1.8, 1.908, 9.145], [0.188, 4.237, 12.939], [9.102, 10.183, 6.496], [2.8, 1.732, 5.16], [9.939, 0.973, 8.725], [10.367, 7.939, 23.413], [5.099, 10.412, 20.186], [5.798, 1.293, 16.358], [6.866, 2.692, 23.416], [1.722, 5.089, 20.222], [1.619, 3.985, 23.787], [3.366, 1.216, 22.026], [0.846, 4.446, 15.54], [10.365, 9.191, 21.83], [3.366, 2.69, 23.413], [5.177, 1.226, 18.359], [10.455, 9.003, 19.808], [10.128, 9.831, 17.996], [8.69, 6.007, 18.264], [8.617, 1.546, 23.84], [3.366, 6.467, 22.028], [6.868, 6.466, 22.027], [8.615, 9.235, 23.788], [8.617, 5.354, 22.315], [7.16, 2.205, 18.54], [10.367, 6.469, 22.024], [1.615, 1.544, 23.838], [10.378, 2.438, 15.415], [6.301, 4.082, 14.406], [7.714, 7.406, 19.19], [0.134, 3.614, 19.733], [3.367, 7.94, 23.415], [5.116, 1.544, 23.839], [3.539, 0.039, 18.136], [8.607, 10.158, 20.114], [10.366, 1.218, 22.027], [1.469, 9.795, 16.062], [8.881, 3.756, 15.692], [5.117, 6.794, 23.84], [2.697, 3.936, 16.284], [6.866, 9.19, 21.831], [10.366, 3.941, 21.833], [6.72, 10.045, 18.047], [6.592, 8.879, 19.737], [8.553, 0.687, 18.201], [6.868, 7.939, 23.414], [1.643, 2.203, 16.347], [4.909, 7.906, 19.465], [5.112, 3.985, 23.788], [8.613, 3.986, 23.79], [2.877, 5.156, 17.855], [6.867, 1.217, 22.028], [5.041, 2.585, 19.897], [8.619, 6.794, 23.84], [5.116, 0.104, 22.315], [1.798, 7.825, 20.132], [3.602, 4.584, 14.609], [3.366, 3.94, 21.83], [3.505, 3.889, 19.526], [6.691, 3.901, 19.707], [1.615, 0.105, 22.312], [5.123, 5.104, 20.155], [5.116, 5.355, 22.315], [5.116, 9.234, 23.788], [8.615, 0.105, 22.315], [6.866, 3.939, 21.832], [3.967, 8.534, 15.46], [3.381, 9.089, 19.639], [1.614, 9.235, 23.786], [7.722, 8.781, 15.13], [8.624, 4.746, 20.089], [3.366, 9.189, 21.83], [10.366, 2.69, 23.416], [1.519, 6.452, 18.697], [1.616, 5.355, 22.315], [1.615, 6.794, 23.84], [7.053, 4.82, 17.898], [1.513, 10.341, 20.081], [4.794, 1.786, 13.345], [4.113, 2.983, 17.59], [8.956, 6.002, 13.74], [0.031, 4.891, 18.23], [7.423, 8.006, 13.036], [1.684, 7.368, 15.208], [4.862, 3.576, 13.537], [6.81, 3.283, 16.23], [9.348, 6.743, 16.437], [9.805, 8.62, 13.233], [9.898, 8.792, 15.513], [9.202, 1.034, 16.253], [9.923, 1.992, 18.851], [1.454, 0.791, 17.99], [3.298, 6.749, 13.782], [5.877, 9.766, 15.638], [9.743, 5.367, 15.322], [1.896, 2.648, 19.38], [10.208, 7.27, 18.916]]}, "structure_after_r2SCAN": {"cell_angstrom": [10.5, 10.5, 29.0], "elements": "O O Si O O O O O O O Si O O O Si Si O O Si Si O O Si Si O O Si O Si Si O Si Si Si Si Si O Si Si O Si O Si O O O O O Si O O O O O O Si O O O O O O O Si O O Si O O O O O Hf O O Hf O O O O O Hf Hf Hf O Hf O O O O Hf O O O Hf O O Hf Hf O O O O O O O Hf O O O Hf Hf Hf O O O O O O O O Hf O O O Hf Hf Hf O Hf O Hf O O Hf O O O O Hf Hf Hf O O O O O O O Y O Ga Y O O Y O O Y Y Y Ga O O", "tags": "01011101001011010000100101111100011100000000010100001111011111011111100021121221221111222221221111221121121221112112212122112112122221121122122111111111111111111111", "positions_angstrom": [[8.918, 8.432, 8.339], [3.528, 10.198, 12.327], [9.775, 1.052, 7.105], [7.967, 10.286, 10.044], [10.111, 8.877, 10.507], [5.663, 0.534, 11.057], [4.837, 8.443, 7.937], [10.439, 6.52, 11.507], [6.283, 1.078, 8.553], [0.777, 1.049, 6.518], [2.556, 8.282, 15.952], [5.702, 6.305, 5.508], [1.26, 0.249, 10.882], [4.804, 6.626, 9.945], [7.134, 6.383, 6.381], [2.486, 9.746, 11.196], [3.78, 4.45, 5.254], [2.109, 9.531, 5.393], [1.842, 8.138, 6.234], [5.511, 2.351, 7.907], [2.59, 7.783, 17.533], [2.535, 3.349, 7.207], [4.111, 5.93, 5.904], [7.853, 3.915, 10.298], [6.579, 3.515, 7.684], [1.785, 8.421, 11.85], [0.549, 1.303, 9.874], [4.531, 4.33, 11.624], [0.173, 8.107, 11.802], [8.615, 8.797, 9.889], [4.159, 5.885, 7.528], [8.142, 3.76, 7.406], [2.794, 3.078, 8.776], [0.74, 2.752, 12.298], [2.862, 4.399, 11.346], [9.742, 5.338, 12.327], [8.94, 2.442, 6.806], [2.239, 0.499, 6.091], [9.228, 8.556, 6.748], [8.087, 7.658, 5.979], [5.133, 6.892, 8.371], [8.111, 5.044, 6.381], [3.501, 2.99, 5.943], [4.367, 2.756, 8.976], [4.866, 2.257, 6.433], [10.454, 2.394, 10.92], [2.849, 6.98, 5.585], [6.581, 4.895, 10.326], [3.508, 9.333, 8.266], [3.264, 0.193, 7.372], [6.653, 6.576, 7.923], [2.259, 8.384, 7.803], [7.748, 7.831, 10.83], [2.498, 5.756, 12.054], [2.331, 2.998, 12.005], [5.035, 0.291, 12.526], [0.204, 7.961, 6.291], [2.514, 4.337, 9.766], [7.437, 2.373, 10.537], [5.609, 6.534, 12.497], [5.945, 9.681, 13.315], [0.422, 1.71, 13.469], [8.663, 4.085, 8.917], [6.858, 0.927, 10.067], [3.357, 9.55, 9.844], [8.689, 4.488, 11.513], [5.461, 5.703, 11.114], [1.831, 1.877, 9.119], [0.277, 4.211, 12.834], [9.102, 10.183, 6.496], [2.8, 1.732, 5.16], [9.939, 0.973, 8.725], [10.54, 7.559, 23.192], [5.261, 10.072, 19.978], [5.987, 1.045, 16.191], [7.04, 2.311, 23.194], [1.89, 4.75, 20.007], [1.793, 3.604, 23.566], [3.54, 0.836, 21.805], [1.036, 4.212, 15.395], [10.538, 8.81, 21.608], [3.54, 2.31, 23.192], [5.346, 0.936, 18.172], [10.618, 8.684, 19.585], [10.265, 9.486, 17.762], [8.851, 5.686, 18.069], [8.79, 1.165, 23.619], [3.54, 6.087, 21.807], [7.041, 6.086, 21.806], [8.788, 8.854, 23.566], [8.79, 4.974, 22.094], [7.34, 1.891, 18.368], [10.541, 6.088, 21.803], [1.789, 1.163, 23.617], [10.511, 2.227, 15.308], [6.507, 3.901, 14.2], [7.874, 7.084, 18.993], [0.309, 3.283, 19.515], [3.54, 7.56, 23.194], [5.289, 1.164, 23.618], [3.738, -0.281, 17.894], [8.782, 9.833, 19.897], [10.539, 0.837, 21.806], [1.626, 9.597, 15.875], [9.048, 3.579, 15.544], [5.29, 6.414, 23.618], [2.876, 3.648, 16.105], [7.039, 8.809, 21.61], [10.539, 3.561, 21.612], [6.879, 9.748, 17.846], [6.755, 8.555, 19.512], [8.714, 0.382, 17.993], [7.041, 7.559, 23.193], [1.786, 1.95, 16.189], [5.082, 7.596, 19.168], [5.286, 3.604, 23.567], [8.786, 3.606, 23.568], [3.042, 4.866, 17.659], [7.04, 0.837, 21.807], [5.205, 2.263, 19.706], [8.792, 6.413, 23.619], [5.29, -0.277, 22.094], [1.983, 7.484, 19.933], [3.779, 4.412, 14.485], [3.54, 3.56, 21.609], [3.673, 3.575, 19.317], [6.863, 3.578, 19.496], [1.788, -0.276, 22.091], [5.29, 4.772, 19.942], [5.29, 4.974, 22.094], [5.289, 8.854, 23.567], [8.788, -0.275, 22.094], [7.039, 3.559, 21.611], [4.067, 8.273, 15.308], [3.551, 8.757, 19.407], [1.788, 8.854, 23.565], [7.824, 8.578, 15.051], [8.797, 4.41, 19.885], [3.54, 8.808, 21.609], [10.54, 2.31, 23.194], [1.668, 6.135, 18.502], [1.789, 4.974, 22.094], [1.788, 6.414, 23.619], [7.208, 4.508, 17.702], [1.691, 10.0, 19.85], [4.856, 1.669, 13.327], [4.282, 2.685, 17.4], [9.092, 5.95, 13.678], [0.194, 4.56, 18.021], [7.494, 7.887, 12.973], [1.761, 7.156, 15.049], [5.015, 3.456, 13.386], [6.975, 3.028, 16.008], [9.523, 6.51, 16.315], [9.865, 8.539, 13.141], [10.004, 8.584, 15.397], [9.347, 0.775, 16.06], [10.106, 1.664, 18.629], [1.636, 0.484, 17.78], [3.463, 6.561, 13.721], [5.973, 9.504, 15.564], [9.957, 5.173, 15.157], [2.072, 2.327, 19.164], [10.354, 6.912, 18.806]]}, "run_times": ["melt and quench of 2 cells with the learned potential PET-MAD, 64 runs (164 atoms): 2,831 to 5,038 s each on 4 vCPUs (AMD EPYC, Intel Xeon).", "r²SCAN relaxation, 128 runs (164 atoms): 103 to 878 s each on 16 vCPUs (AMD EPYC, Intel Xeon).", "HSE06 single point, 4 runs (164 atoms): 434 to 702 s each on 16 vCPUs (AMD EPYC, Intel Xeon)."]}